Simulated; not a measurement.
{"formula": "Ca5MgTe6", "space_group": "C2/m", "property": "point defect", "of": {"defect": "interstitial H"}, "method": {"name": "r²SCAN+rVV10 supercell at one k-point, searched from several starting structures in PBEsol, corrected for its size, and set against HSE06's band edges", "program": "VASP 6.6.1, with our DFT code for the band edges and the permittivity, and pydefect 0.10.1 for the correction", "known_error": "Hydrogen's levels were 0.07 eV from measured ones on average in eight semiconductors; formation energies were 0.5 eV off for Schottky and Frenkel pairs, nearly all in halides, and a like calculation of neutral oxygen vacancies was 0.8 eV off."}, "notes": ["Charges from +1 to −1 were calculated, in a supercell of 48 atoms whose images lie 11.8 Å apart. There, at one mean-value k-point, away from Γ, VASP relaxed twelve defect structures with PBEsol, and then, with r²SCAN+rVV10, the best at each charge that the defect held. A relaxation stops, often at its first step in the second functional, once it is predicted to gain under 4 meV more in the first or 8 meV in the second, and that gain is counted. One that runs out of steps may have up to 50 meV left. The size correction (after Kumagai and Oba) uses a static permittivity of 13.2 to 13.5 by axis.", "H₂ is taken as no richer than at 1000 K and 1 bar, and all else is at 0 K.", "Only its likeliest places were calculated, so a lower one may have been missed. Only the nearest neighbours are listed, so longer bonds may be left out.", "The remaining notes are on the crystal's structure and ground state.", "The gap in r²SCAN+rVV10 is typically 20 to 30% too narrow, by our tests.", "With spin–orbit coupling a gap in r²SCAN+rVV10 is usually too narrow, so it needn't be nearer the real one than the gap without."], "structure": {"cell": {"a": 7.693, "b": 13.328, "c": 7.691, "beta": 109.49}, "sites": [["Ca", "2a", 0, 0, 0], ["Ca", "4g", 0, 0.3307, 0], ["Ca", "4h", 0, 0.166, 0.5], ["Mg", "2d", 0, 0.5, 0.5], ["Te", "4i", 0.2592, 0, 0.7438], ["Te", "8j", 0.2425, 0.3384, 0.7435]], "relaxed_in": "r²SCAN+rVV10", "starting_structure": "a calculated one from the Alexandria database"}, "values": {"host_band_gap_eV": 2.37, "stable_charges": [1, -1], "transition_levels": [{"charges": "+1/-1", "above_valence_band_eV": 1.07, "below_conduction_band_eV": 1.3}], "formation_energy_with_fermi_level_at_valence_band_top_eV": {"+1": 1.04, "-1": 3.19}, "formation_energy_with_fermi_level_in_mid_gap_eV": 2.0, "growth_for_these_energies": {"favours_the_defect": "most", "chemical_potentials_from_elements_at_0_K_eV": {"H": -0.71}, "in_equilibrium_with": ["H₂ gas at 1000 K and 1 bar"]}}, "ground_state": {"method": "r²SCAN+rVV10", "program": "our DFT code", "energy_above_hull_meV_per_atom": 21, "magnetic_order": "none"}, "repeats": [{"of": "the study of a defect", "report": ["With r²SCAN+rVV10, our DFT code recomputed the charge states that are stable or nearly so, on VASP's structures, with its own PAW files and elemental energies. The conditions of growth, the permittivity and HSE06's shift of the band edges weren't recomputed. Our DFT code's orbitals weren't examined, so VASP's runs decide which states count, and which of them move with a band edge. VASP's values are in brackets. Counting from the valence-band top, it has (+1/−1) at 1.09 eV (1.07 eV). The defect's formation energy in mid-gap is 2.03 eV (2.00 eV), and its cost as H⁺ at the valence-band top is 1.04 eV (1.04 eV), and its emission peaks at 0.80 eV (0.80 eV). The band is 0.54 eV wide (0.54 eV) at 300 K, but that keeps the phonons' energy from VASP's forces. The light is that of the transition that was picked from VASP's levels, and its relaxation is 0.75 eV (0.75 eV).", "The light's figures are only for information in both codes.", "The repeat doesn't remove any doubt that the notes give."], "run_times": {"this_calculation": ["Our DFT code, r²SCAN+rVV10 single point, 5 runs (1 k-point): from 38 s (49 atoms, charged cell) to 1.7 min (49 atoms, spin-polarised) on 4 vCPUs (Intel Xeon), summing to 4.6 min.", "pydefect, finite-size charge corrections, 3 runs: 2 to 3 s each on 4 vCPUs (Intel Xeon), summing to 7 s.", "Our DFT code, r²SCAN+rVV10 single point with band energies, 2 runs (12 atoms, 4×4×4 k-mesh): 11 s (bands at 14 k-points) and 16 s (bands at 26 k-points) on 16 vCPUs (Intel Xeon).", "Our DFT code, r²SCAN+rVV10 single point with band energies (12 atoms, 4×4×4 k-mesh, bands at 4 k-points): 23 s on 4 vCPUs (Intel Xeon).", "Together these used 27 vCPU-minutes."]}}], "notes_on_the_results": {"notes": ["Aligned by the mean electrostatic potential, HSE06's valence-band top lies 0.24 eV below r²SCAN+rVV10's, and its conduction-band bottom 0.17 eV above r²SCAN+rVV10's, whose gap is 1.96 eV with the supercell's settings. These values leave out spin–orbit coupling, which narrows the ground state's gap by 0.27 eV. Unless it is said below, a deep level stays put while those edges move, so its depth changes by that edge's shift.", "The level (+1/−1) takes more than one electron at once (negative U), and there the charge 0 lies 0.25 eV higher with its hole self-trapped (and its self-interaction taken out).", "At a charge of +1, it has 1 Te at 1.75 Å. At a charge of −1, it has 4 Ca at 2.34 to 2.43 Å.", "The following capture's numbers are only for information, and aren't settled, since one of its two states is never stable. At a charge of 0 the defect can capture an electron from the conduction-band bottom, which frees 1.55 eV. The atoms then move, by 4.5 amu^½ Å in mass-weighted distance, and give 0.75 eV to phonons, so the emission peaks at 0.80 eV. Of that relaxation, 0.13 eV is the correction for the cell's size, mostly for the ions' polarisation beyond it. The motion and its forces are only those within the cell. By the forces that set off that motion, the phonons' mean energy is 56 meV, and so the Huang–Rhys factor is 13. That makes the band 0.48 eV wide at half its height in the cold, and 0.54 eV at 300 K. The two states' parabolas cross 0.22 eV up, which is the classical barrier to capture without light. Any error in HSE06's gap passes into these energies. This capture is at the level (0/−1), 0.82 eV above the valence-band top and 1.55 eV below the conduction-band bottom. That isn't among the levels above, since the state at a charge of 0 misses being stable by 0.25 eV where it comes nearest. In that state the hole traps itself. 29% of its orbital is on one Te, with 24% on one H nearby. The Te's bond to Mg, of 2.93 Å, lengthens by 0.09 Å, and its 5 bonds to Ca, of 3.09 to 3.23 Å, lengthen by between 0.03 and 0.06 Å. Of the atoms that hold it, one H and one Te close from 3.00 to 2.42 Å.", "With the Fermi level at the valence-band top, the formation energy is 2.37 eV at a charge of 0. By these runs that charge is never stable."]}, "run_times": {"this_property": ["Our DFT code, r²SCAN single point, 2 runs (12 atoms): 12 s (3×3×3 k-mesh) and 20 s (5×5×5 k-mesh) on 4 vCPUs (AMD EPYC).", "Our DFT code, r²SCAN single point with band energies (12 atoms, 3×3×3 k-mesh, bands at 73 k-points): 13 s on 16 vCPUs (AMD EPYC).", "Our DFT code, r²SCAN single point with band energies, 2 runs (12 atoms, 3×3×3 k-mesh): 17 s (bands at 23 k-points) and 18 s (bands at 32 k-points) on 4 vCPUs (AMD EPYC).", "Our DFT code, HSE06 single point with band energies, 2 runs (12 atoms, 3×3×3 k-mesh): 82 s (bands at 1 k-point) and 2.7 min (bands at 3 k-points) on 16 vCPUs (AMD EPYC).", "Our DFT code, r²SCAN single point with band energies (12 atoms, 4×4×4 k-mesh, bands at 4 k-points): 11 s on 4 vCPUs (AMD EPYC).", "Our DFT code, r²SCAN DFPT Γ-point phonons, permittivity and Born charges with their ground state (12 atoms, 36 k-points, further k-points of its own for the field's response): 73 s on 16 vCPUs (AMD EPYC).", "pydefect, finite-size charge corrections, 16 runs: 2 to 3 s each on 4 vCPUs (AMD EPYC), summing to 35 s.", "Its runs, timed or not, include those on the perfect crystal, and any on an element, but not those behind its hull of competing phases."]}}